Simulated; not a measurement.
{"formula": "HfFe4Al", "space_group": "F-43m", "property": "relaxed structure and formation energy", "method": {"name": "r²SCAN", "program": "dft", "known_error": "On magnetic metals in our tests, it missed measured formation enthalpies by 0.08 eV per atom and volumes by 2% on average. Its competing phases and elements may have used any of our builds. Put on one zero, their energies agreed within 0.13 meV per atom in nine of ten, but about one magnetic run in fifty ended in another state."}, "notes": ["A learned potential took the relaxation's first steps, and DFT finished it. No distortion of lower symmetry was looked for, except any that an order of spins or orbitals brings, so the crystal may be unstable against one.", "The values with spin–orbit coupling rest on a further run, with no atom moved and the spins started along c. All the others leave it out.", "The hull is built from a list of measured and predicted phases of these elements, in the same method. Most of those were relaxed by a learned potential and then loosely by DFT, which in a few left the potential's cell as it was.", "In our tests the cohesive energies of 22 transition metals missed by 0.4 eV per atom on average, and a compound carries its elements' errors in proportion.", "The states at the Fermi level are averaged over about 0.1 eV.", "The formation energy is relative to hcp Hf, ferromagnetic bcc Fe and fcc Al.", "Our list of phases has no other structure of this formula, so none was compared.", "r²SCAN puts the magnetic metals Cr, Fe and Co too low in energy beside many of their compounds, so one that has been made can seem unstable, most of all where that element is among its competing phases. In our tests, the formation energies of CoSb, Co₂P, Zr₂Co, HfCo₂, FeGe, FeSi and Cr₃Si lay about 0.1 to 0.2 eV per atom above measured ones, but those of Pt's alloys with Cr or Fe (CrPt₃, FePt, FePt₃ and Fe₃Pt) lay about as far below.", "r²SCAN can give a metal moments that are too large, or that the real one lacks, and can choose the wrong order."], "structure": {"cell": {"a": 6.846}, "sites": [["Hf", "4a", 0, 0, 0], ["Fe", "16e", 0.6245, 0.6245, 0.6245], ["Al", "4c", 0.25, 0.25, 0.25]], "relaxed_in": "r²SCAN", "before_relaxation": {"source": "a calculated one from the Alexandria database", "space_group": "F-43m", "cell": {"a": 6.82}, "sites": [["Hf", "4a", 0, 0, 0], ["Fe", "16e", 0.6241, 0.6241, 0.6241], ["Al", "4c", 0.25, 0.25, 0.25]]}}, "values": {"formation_energy_eV_per_atom": -0.196, "energy_above_hull_meV_per_atom": 45, "cohesive_energy_eV_per_atom": 4.97, "band_gap_eV": 0.0, "states_at_fermi_level_per_eV_per_atom": 0.71, "unenhanced_sommerfeld_coefficient_mJ_per_K2_per_mol_of_atoms": 1.67, "density_g_per_cm3": 8.88, "volume_Å3_per_atom": 13.37, "magnetic_order": "ferrimagnetic", "kind_of_order_is_decided_in_this_method": true, "net_moment_μB_per_formula_unit": 7.46, "formation_energy_with_spin_orbit_eV_per_atom": -0.199, "band_gap_with_spin_orbit_eV": 0.0, "states_at_fermi_level_with_spin_orbit_per_eV_per_atom": 0.7, "dimensions_of_bonding": 3, "is_polar": false, "nearest_neighbours_Å": {"Fe–Fe": 2.41, "Fe–Al": 2.84, "Hf–Fe": 2.84}, "neighbours": {"Hf": "12 Fe at 2.84 Å and 4 Al at 2.96 Å", "Fe": "6 Fe (3 at 2.41 and 3 at 2.43 Å), 3 Al at 2.84 Å and 3 Hf at 2.84 Å [icosahedron]", "Al": "12 Fe at 2.84 Å and 4 Hf at 2.96 Å"}, "lowest_mixture_of_other_formulas": [{"formula": "Fe3Al", "space_group": "R-3m", "share_of_atoms": 0.5, "formation_energy_eV_per_atom": -0.188, "structure_is_from": "our own calculations"}, {"formula": "HfFe2", "space_group": "Fd-3m", "share_of_atoms": 0.25, "formation_energy_eV_per_atom": -0.256, "structure_is_from": "the Materials Project"}, {"formula": "Hf2Fe3Al", "space_group": "P6_3/mmc", "share_of_atoms": 0.25, "formation_energy_eV_per_atom": -0.335, "structure_is_by_analogy": true}], "energy_above_that_mixture_meV_per_atom": 45}, "notes_on_the_results": {"notes": ["The relaxed crystal is itself among the listed phases, one built by analogy with a form of ZrFe₄Al."]}, "run_times": {"relaxation_and_ground_state": ["The learned potential PET-OMat, first guess at the structure, which DFT may not use (6 atoms): 10 s on 4 vCPUs (AMD EPYC).", "r²SCAN single point, 4 runs (6 atoms, spin-polarised): from 10 s (5×5×5 k-mesh) to 19 s (7×7×7 k-mesh, light settings) on 4 vCPUs (AMD EPYC), summing to 60 s.", "r²SCAN relaxation (6 atoms, 8×8×8 k-mesh, spin-polarised, 6 steps): 17 s on 4 vCPUs (AMD EPYC).", "r²SCAN relaxation, 3 runs (spin-polarised, 6 steps): from 18 s (6 atoms, 8×8×8 k-mesh) to 25 s (12 atoms, 256 k-points) on 16 vCPUs (AMD EPYC), summing to 63 s.", "r²SCAN single point, 14 runs: from 6 s (6 atoms, 432 k-points, light settings) to 1.7 min (12 atoms, 216 k-points, spin-polarised, light settings) on 4 vCPUs (AMD EPYC), summing to 6.2 min.", "r²SCAN single point (12 atoms, 500 k-points, spin-polarised): 14 s on 16 vCPUs (AMD EPYC).", "r²SCAN single point with band energies (6 atoms, 10×10×10 k-mesh, bands at 108 k-points, spin-polarised): 25 s on 4 vCPUs (AMD EPYC).", "r²SCAN single point with density of states (6 atoms, 6×6×6 k-mesh, 12×12×12 k-mesh for the density of states, spin-polarised): 15 s on 4 vCPUs (AMD EPYC).", "r²SCAN+SOC single point with density of states (6 atoms, 6×6×6 k-mesh, 12×12×12 k-mesh for the density of states): 21 s on 16 vCPUs (AMD EPYC).", "Together these used 59 vCPU-minutes."]}}